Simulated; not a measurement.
{"formula": "Sc3RhSi3", "space_group": "C2/m", "property": "optical response and colour of a metal", "method": {"name": "r²SCAN", "program": "dft", "known_error": "In our tests on 21 metals, its reflectance near 633 nm missed the measured one by 4 percentage points in the median, but by 19 to 28 in copper, TiN and AuAl₂, and in an earlier test by 38 in VN."}, "notes": ["The spectrum is that of independent particles, without local fields or spin–orbit coupling. The free electrons' damping isn't calculated, but taken as 0.1 eV. The transitions between bands are smeared by 0.1 eV, and their lifetimes, which would smooth peaks and dips, are left out.", "A reflectance is a flat surface's at normal incidence, and the colour is that of its mirror reflection in daylight. They and ε are means over polarisations. The film is free-standing and has that mean ε, and the sunlight is AM1.5G. The sphere is far smaller than the wavelength, and a value for a range is a mean over photon energy.", "The lowest plasmon is taken as the first energy at which ε₁ rises through zero with an ε₂ under 2, or under 5 if that zero is sharp. The strongest peak of energy loss can lie far higher. Over 8 eV ε₁ often grazes zero, so the plasmon can be many eV wide, and another zero could have counted. Its energy hasn't been tested against measurement."], "caution": "The crystal's structure or ground state is in some doubt; see the notes after the results.", "structure": {"cell": {"a": 10.019, "b": 4.023, "c": 12.851, "beta": 110.37}, "sites": [["Sc", "4i", 0.0213, 0, 0.3754], ["Sc", "4i", 0.1013, 0, 0.9211], ["Sc", "4i", 0.2393, 0, 0.2257], ["Rh", "4i", 0.2559, 0, 0.5884], ["Si", "4i", 0.3728, 0, 0.4527], ["Si", "4i", 0.383, 0, 0.9253], ["Si", "4i", 0.4618, 0, 0.7649]], "relaxed_in": "r²SCAN", "starting_structure": "a calculated one from the Alexandria database"}, "values": {"unscreened_plasma_energy_of_free_electrons_eV": 2.48, "least_unscreened_plasma_energy_over_polarisations_eV": 2.31, "polarisation_of_plasmon_and_onset": "in the direction in which the crystal conducts best", "lowest_plasmon_eV": 17.0, "interband_onset_eV": null, "reflectance_percent": {"450 nm": 45, "550 nm": 43, "633 nm": 44, "650 nm": 44}, "permittivity_at_633_nm": {"ε1": 4.7, "ε2": 14}, "interband_ε2": {"0.5 eV": 61, "0.75 eV": 41, "1 eV": 29, "1.25 eV": 19, "1.5 eV": 15, "2 eV": 14, "3 eV": 14, "5 eV": 10}, "colour_CIELAB": {"L*": 72, "a*": 1, "b*": -2, "C*": 2}, "sunlight_absorbed_by_an_opaque_piece_percent": 50, "daylight_through_a_10_nm_film_percent": 30, "width_of_hyperbolic_range_eV": 0.0, "absorption_of_a_small_sphere_in_water_um2_per_um3": {"400 to 700 nm": 14, "700 to 1350 nm": 7.1}, "mean_interband_ε2_from_800_to_2500_nm": 31}, "ground_state": {"method": "r²SCAN", "program": "dft", "energy_above_hull_meV_per_atom": 18, "magnetic_order": "none"}, "notes_on_the_results": {"notes": ["The free electrons' plasma energy is 2.48 eV (2.6 at 29° from c, 2.5 at 49° from a and 2.3 along b). The plasmon is given for light polarised in the direction in which the crystal conducts best. That polarisation's ε₁ first rises through zero at 1.43 eV, but with an ε₂ of 14 that is too damped to count as a plasmon. The lowest zero that is sharp, or has little loss, is the plasmon at 17.00 eV.", "For light polarised in the direction in which the crystal conducts best, the ε₂ of the transitions between bands is already over 1 at 0.3 eV, the lowest energy that is looked at, so no onset is given. A clear window, in which it stays under 1 just above the plasmon, is looked for only where the plasmon lies under 5 eV.", "The absorption of a small sphere of it in water has no strong, clear peak between 0.5 and 5 eV, but rises to 45 μm² per μm³ by 5 eV. The sphere's plasmon needs ε₁ near −3.5 and a small ε₂.", "From 0.33 eV to 1.48 eV, ε₁ is negative for one polarisation and positive for another, and that is the widest of several such stretches. But to count as hyperbolic it has to be larger in size than ε₂ in both, and no such range is 0.05 eV wide. Within that stretch it comes nearest at 0.88 eV, where ε is −16 + 35i nearly perpendicular to the bc plane and 12 + 27i along b.", "The remaining notes are on the crystal's structure and ground state.", "The crystal lies 18 meV per atom above another structure of this formula, one from the Materials Project in space group Pnma."]}, "run_times": {"this_property": ["r²SCAN single point with independent-particle optics (14 atoms, 288 k-points, 144-point k-mesh for the optics, 175 bands, k·p interpolation between the k-points): 78 s on 16 vCPUs (AMD EPYC)."]}}